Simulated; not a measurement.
{"step": "Al(N(CH3)2)2(Me-amd)* → Al(N(CH3)2)(Me-amd)* + N(CH3)2*", "abbreviations": {"Me-amd": "N,N'-dimethylacetamidinate, C4H9N2"}, "face": "NiAl(110)", "about": "Part of a network of reactions for the thermal atomic layer deposition of NiAl on itself. The slab was cut from the crystal at rev-vdW-DF2's lattice (a = 2.881 Å), and is 6.2 Å thick, with its lowest 50% of atoms held and Al and Ni outermost. In rev-vdW-DF2 it had the lowest surface energy of 8 endings of 5 low-index faces that aren't polar, each in its smallest cell, at chemical potentials midway between those of the film's equilibria with its two neighbouring solids. In rev-vdW-DF2's tests of this slab with Cl, CO and an adatom, a finer k-mesh than the energies' moved an energy of adsorption by up to 0.02 eV (1.2%), a wider cell (where the site was the same) by 0.01 eV (1.1%), and more held layers by 0.04 eV (2.9%), where the percentages are of those energies' mean size.", "method": "Plane-wave PAW DFT in our DFT code. rev-vdW-DF2 made the structures and vibrations, from starts that learned potentials proposed, and r²SCAN+rVV10, optB88-vdW and RPBE are single points on those structures. optB88-vdW is close kin to rev-vdW-DF2, so their agreement shows little, and RPBE has no dispersion, so it binds large fragments too weakly. A star marks what is adsorbed. Each fragment is alone in its cell on a clean face, where a film that grows is crowded and rough. Energies are electronic, with no zero-point energy unless they say so. The slab is Al56Ni56, with its lowest 56 atoms held, in a cell of 1.64 nm² by 25 Å, with a dipole correction. Its k-mesh is 2×2 shifted for structures and 3×3 for energies, which are extrapolated from a Gaussian smearing of 0.2 eV. Each energy had a search for lower electronic states. rev-vdW-DF2's also tested for a magnet, and the other methods have spin only where it found one. Wavenumbers are with the slab held still, so by the reduced mass the stretch of a bond to one of its atoms is too low, by up to about half where that atom is much the lighter. Reactants and products are each at their lowest found, and apart, from runs that aren't among those timed here. Free molecules and solids were relaxed in rev-vdW-DF2 too, in cells and meshes of their own, and each method has one cutoff for them and the slab. Atoms count as bonded within 1.22 times the sum of their covalent radii plus 0.1 Å, and hollows of different stacking aren't told apart.", "search": "The learned potential PET-MAD began 18 scans and 40 guesses with the bonds half made, and refined the lowest, which it also tried at 24 other places. Another learned potential climbed from 32 copies of the lowest tops. DFT tried 2 of the lowest paths, and a lower one may exist. Moves between sites and conformers are taken to be faster than the step. One calculator jumped between all these structures, which is the likely cause of any warning on its trajectory's energy.", "known_errors": ["Against 15 barriers of small molecules on Ru, Rh, Ir and NiAl, derived from measurements (three are those of functionals that match molecular beams, one of them RPBE), the mean absolute error was 0.41 eV (46% of the mean size) in rev-vdW-DF2, 0.50 (55%) in r²SCAN+rVV10, 0.35 (39%) in optB88-vdW and 0.16 (18%) in RPBE. On average rev-vdW-DF2 put the 7 from the gas 0.56 eV (77%) too low, the 5 splittings on the surface 0.29 eV (31%) too low and the 3 recombinations 0.28 eV (22%) too high. In rev-vdW-DF2, 29 differences between them of over 0.2 eV (0.87 on average) were 58% off, and 86% had the right sign. So rev-vdW-DF2 missed our pass mark (0.2 eV and 25%, with differences under 50% off and 85% right in sign). RPBE met it. Trends between faces are barely tested. No measured case had a halogen, a precursor or a large ligand, or was on Mo or a silicide.", "In all 26 whole reactions that were checked against tabulated enthalpies (of metal halides, carbonyls and RuO₄), all four methods put the way from the gaseous precursor to the film too far uphill, by a mean 1.6 to 1.9 eV a molecule (47% to 57% of the mean size). Their spread doesn't show this error, and how it's shared among the steps is unknown.", "A random 162 steps were searched again on PET-MAD alone, about three times as hard and from another seed. In rev-vdW-DF2 its top was over 0.1 eV lower (about 14% of a typical barrier) in 24, and that much higher in 11. Only 10 of the lower ones were converged saddles that lead to the products, and those were at most 0.5 eV lower.", "As a test of the program alone, VASP made r²SCAN+rVV10 single points on the same structures for 1099 steps of smaller fragments without spin. Its barriers differed from our DFT code's by a mean 0.004 eV (0.6% of their mean size), and by at most 0.03."], "outcome": "The top is a saddle that was converged on DFT's forces, with a negative curvature along its mode. DFT relaxations from its two sides gave the structures before and after it. Those could stop at 0.05 eV/Å, so either may be a shelf and no true minimum.", "top_above_the_reactants_eV": {"rev-vdW-DF2": 0.33, "r²SCAN+rVV10": 0.38, "optB88-vdW": 0.33, "RPBE": 0.08, "range": "0.30 eV, 107% of their mean size (0.05 eV without RPBE)"}, "top_above_the_free_molecule_eV": {"rev-vdW-DF2": -1.98, "r²SCAN+rVV10": -2.17, "optB88-vdW": -2.11, "RPBE": 0.11, "range": "2.28 eV, 143% of their mean size (0.19 eV without RPBE)", "signs": "differ, but only by RPBE's"}, "reaction_energy_eV": {"rev-vdW-DF2": -0.06, "r²SCAN+rVV10": -0.02, "optB88-vdW": -0.01, "RPBE": -0.46, "range": "0.45 eV, 327% of their mean size (0.05 eV without RPBE)", "signs": "too near zero to tell"}, "rates": {"about": "By transition-state theory, at kT/h over the highest in free energy of the top and the two sides, with no tunnelling, diffusion or count of equivalent paths. Where two fragments meet, a constant is per site, and is to be multiplied by both coverages. The adsorbate's atoms vibrate harmonically on a rigid slab, with imaginary modes and those under 50 cm⁻¹ raised to that, which understates the entropy of what is loosely bound.", "°C": [200, 300, 400], "forward": {"rev-vdW-DF2_zero_point_change_to_the_top_eV": -0.08, "rev-vdW-DF2_prefactor_over_the_top_at_300_°C_per_s": "3.1e+14", "log10_rate_constant_per_s": {"rev-vdW-DF2": [11.8, 12.3, 12.7], "r²SCAN+rVV10": [11.2, 11.8, 12.3], "optB88-vdW": [11.7, 12.3, 12.7], "RPBE": [13.0, 13.1, 13.1], "range": [1.8, 1.3, 0.8], "range_without_RPBE": [0.6, 0.5, 0.4]}}, "backward": {"rev-vdW-DF2_zero_point_change_to_the_top_eV": 0.02, "rev-vdW-DF2_prefactor_over_the_top_at_300_°C_per_s": "4.4e+11", "log10_rate_constant_per_s": {"rev-vdW-DF2": [7.4, 8.1, 8.6], "r²SCAN+rVV10": [7.2, 7.9, 8.5], "optB88-vdW": [7.9, 8.5, 8.9], "RPBE": [4.4, 5.4, 6.1], "range": [3.5, 3.1, 2.8], "range_without_RPBE": [0.7, 0.6, 0.4]}}, "from_the_gas": {"about": "Of an ideal gas that is trapped at every collision, and then either leaves or takes this step, on 15 sites a nm².", "collisions_per_site_and_s_at_10_Pa": [5700.0, 5200.0, 4800.0], "log10_chance_per_collision": {"rev-vdW-DF2": [0.0, 0.0, 0.0], "r²SCAN+rVV10": [0.0, 0.0, 0.0], "optB88-vdW": [0.0, 0.0, 0.0], "RPBE": [-11.7, -11.4, -11.1], "range": [11.7, 11.4, 11.1], "range_without_RPBE": [0.0, 0.0, 0.0]}}}, "in_rev-vdW-DF2": {"apart": {"Al(N(CH3)2)2(Me-amd)*": "Al to 2 Al and 1 Ni; N to 1 Al (×3)", "Al(N(CH3)2)(Me-amd)*": "Al to 2 Al and 2 Ni; N to 1 Al", "N(CH3)2*": "N to 2 Al"}, "along_the_path": {"before": {"eV_against_the_top_on_the_structures_mesh": -0.06, "parting_Al1–N6_Å": 2.18, "bonded": "Al to 2 Al and 1 Ni; N to 1 Al (×2)"}, "top": {"eV_against_the_top_on_the_structures_mesh": 0.0, "parting_Al1–N6_Å": 2.81, "bonded": "Al to 1 Al and 1 Ni; N to 1 Al (×2)"}, "after": {"eV_against_the_top_on_the_structures_mesh": -0.23, "parting_Al1–N6_Å": 4.1, "bonded": "Al to 1 Al and 1 Ni; N to 1 Al and 1 Ni; N to 1 Al"}}, "at_the_top": {"bonds_to_the_slab_Å": {"Al1–Ni(s)": [2.36], "Al1–Al(s)": [2.97], "N6–Al(s)": [1.9], "N15–Al(s)": [2.01]}, "own_bonds_Å": {"C2–N6": 1.46, "N6–C7": 1.46, "Al1–N15": 2.04, "C11–N15": 1.48, "N15–C16": 1.48, "Al1–N24": 1.94, "C20–N24": 1.44, "Al1–C25": 2.36, "N24–C25": 1.34, "C25–C26": 1.5, "Al1–N30": 1.94, "C25–N30": 1.34, "N30–C31": 1.44}, "bader_charge_e": -0.32, "bader_charges_e": {"Al1": 2.16, "C2": 0.32, "N6": -1.33, "C7": 0.33, "C11": 0.29, "N15": -1.45, "C16": 0.3, "C20": 0.38, "N24": -1.34, "C25": 0.98, "C26": 0.01, "N30": -1.35, "C31": 0.37}, "work_function_eV": {"clean": 4.87, "with_it": 3.62}, "d_band_centre_of_the_bonded_atoms_when_clean_eV": -1.54, "largest_move_of_a_slab_atom_Å": 0.32, "wavenumbers_cm-1": "51i 34 44 59 61 70 94 101 107 119 130 136 164 175 200 211 229 235 245 251 258 274 286 292 304 306 325 334 337 339 448 476 500 514 567 575 591 797 882 916 945 1008 1019 1034 1062 1070 1071 1083 1091 1103 1104 1123 1125 1132 1139 1200 1207 1254 1348 1374 1376 1380 1397 1403 1405 1406 1414 1416 1420 1425 1431 1431 1432 1441 1443 1445 1446 1450 1451 1494 1522 2819 2840 2873 2883 2884 2891 2892 2894 2929 2930 2937 2946 2948 2954 2956 2970 2977 2992 3001 3006 3054", "structure_Å": "Al1 0.00 0.00 2.16; C2 1.33 3.19 2.89; H3 2.20 2.65 2.47; H4 1.26 2.96 3.97; H5 1.54 4.28 2.81; N6 0.10 2.81 2.21; C7 -1.04 3.40 2.91; H8 -1.06 3.06 3.96; H9 -1.00 4.51 2.91; H10 -1.99 3.11 2.43; C11 -1.19 -2.59 2.89; H12 -1.25 -3.68 2.76; H13 -2.10 -2.14 2.45; H14 -1.18 -2.37 3.97; N15 0.02 -2.04 2.24; C16 1.19 -2.62 2.93; H17 1.22 -3.72 2.80; H18 2.13 -2.22 2.52; H19 1.15 -2.40 4.01; C20 2.31 0.31 4.40; H21 3.07 0.26 3.61; H22 2.50 1.24 4.98; H23 2.48 -0.55 5.07; N24 1.01 0.30 3.79; C25 -0.14 0.43 4.47; C26 -0.21 0.64 5.96; H27 0.45 -0.07 6.47; H28 0.14 1.65 6.21; H29 -1.23 0.52 6.33; N30 -1.19 0.34 3.65; C31 -2.57 0.44 4.06; H32 -2.89 -0.41 4.70; H33 -3.20 0.43 3.16; H34 -2.78 1.38 4.60; Al(s) 0.08 -2.27 0.25; Ni(s) 0.08 0.26 -0.18; Al(s) 0.08 2.73 0.31"}}, "notes": ["Whatever has over nine atoms other than H is in a wider cell than the rest. Each energy is taken against its own cell's clean slab.", "No barrier was sought between the gas and its adsorbed state."], "run_times": ["a search for a fragment's poses with the learned potential PET-MAD (146 atoms): 1,187 s on 16 vCPUs (AMD EPYC).", "a search for a step's saddles with the learned potential PET-MAD (146 atoms): 1,781 s on 16 vCPUs (AMD EPYC).", "rev-vdW-DF2 search for a saddle and its ends in our DFT code, with the learned potential PET-MAD choosing the steps (146 atoms): 2,919 s on 16 vCPUs (Intel Xeon).", "rev-vdW-DF2 relaxation of a slab in our DFT code (112 atoms): 39 s on 16 vCPUs (AMD EPYC).", "rev-vdW-DF2 single point on a slab in our DFT code, with a search for lower electronic states, 3 runs (112 to 146 atoms): 30 to 1,299 s each on 16 vCPUs (AMD EPYC, Intel Xeon).", "r²SCAN+rVV10 single point on a slab in our DFT code, with a search for lower electronic states, 2 runs (112 to 146 atoms): 181 to 377 s each on 16 vCPUs (AMD EPYC, Intel Xeon).", "optB88-vdW single point on a slab in our DFT code, with a search for lower electronic states, 2 runs (112 to 146 atoms): 49 to 75 s each on 16 vCPUs (AMD EPYC).", "RPBE single point on a slab in our DFT code, with a search for lower electronic states, 2 runs (112 to 146 atoms): 39 to 153 s each on 16 vCPUs (AMD EPYC, Intel Xeon).", "searches for saddles and their ends with a learned potential, and not DFT (146 atoms): 25 s on one shared H100.", "rev-vdW-DF2 force constants of an adsorbate by finite differences in our DFT code, 6 runs (146 atoms): 786 to 2,020 s each on 16 vCPUs (AMD EPYC, Intel Xeon)."]}